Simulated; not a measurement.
{"formula": "AgTi3S6", "space_group": "P-31c", "property": "phonon-limited electrical resistivity", "method": {"name": "Harmonic phonons and their coupling to the electrons by linear response in r²SCAN, without spin–orbit coupling, and then the Boltzmann equation, whose result our own script scales to the converged plasma energy", "program": "dft", "known_error": "In our tests it gave 0.35 to 1.6 times the measured resistivities of 37 compounds, and typically 0.85 times."}, "notes": ["The mesh of phonons stands for a supercell 12 Å wide. The electrons' smearing of 0.4 eV, with which the phonons were calculated, can hide a weak charge-density wave. For the sums over the Fermi surface, the phonons and their coupling were interpolated onto a much denser mesh.", "The resistivity that is given without an axis is the inverse of the conductivity's mean over directions, the mean free path is a mean too, and the plasma energy a root mean square.", "The wire is a square one along the best of three directions at right angles, whose walls scatter every electron diffusely. Wires in other directions may differ: in our two tests on cubic metals, they gave up to 7% more in NiAl, and about twice as much in ReO₃.", "In our tests on 20 superconductors, λ in r²SCAN was typically 1.5 times the value inferred from experiment."], "caution": "Some of these results are doubtful; see the notes after them.", "structure": {"cell": {"a": 5.95, "c": 12.784}, "sites": [["Ag", "2c", "1/3", "2/3", 0.25], ["Ti", "2b", 0, 0, 0], ["Ti", "4f", "1/3", "2/3", -0.0017], ["S", "12i", 0.0032, 0.333, 0.6112]], "relaxed_in": "r²SCAN", "starting_structure": "a calculated one from the Open Quantum Materials Database"}, "values": {"resistivity_300K_microohm_cm": 100, "resistivity_by_axis_300K_microohm_cm": {"a": 76, "c": 270}, "resistivity_rise_300K_percent_per_K": 0.38, "resistivity_77K_microohm_cm": 14, "resistivity_of_8nm_wire_along_best_of_three_axes_300K_microohm_cm": 99, "current_weighted_mean_free_path_300K_nm": 3.3, "drude_lifetime_300K_fs": 9.7, "electronic_thermal_conductivity_by_wiedemann_franz_300K_W_per_m_K": 7.3, "plasma_energy_eV": 2.2, "plasma_energy_by_axis_eV": {"a": 2.6, "c": 1.2}, "root_mean_square_fermi_speed_1e6_m_per_s": 0.31, "states_of_both_spins_at_fermi_level_per_eV_per_atom": 0.38, "electron_phonon_coupling_lambda": 0.32, "transport_electron_phonon_coupling": 0.46, "phonon_energy_below_which_half_of_the_transport_coupling_lies_meV": 17, "phonon_energy_below_which_half_of_the_resistivity_at_77K_lies_meV": 13}, "ground_state": {"method": "r²SCAN", "program": "dft", "energy_above_hull_meV_per_atom": 1, "magnetic_order": "none"}, "notes_on_the_results": {"notes": ["The density of states is averaged over much less than 0.1 eV, and a mean over that range differs from it.", "In μΩ cm, the resistivity is 1207 times the transport coupling, λ_tr, over the square of the plasma energy in eV, times 0.94 for how fully 300 K excites the phonons, and times 0.98 for the rest: the current favours the states that scatter least, and the bands change within kT of the Fermi level. The rise with temperature and the value at 77 K are by Ziman's formula, which at 77 K lay 10 to 80% above the full Boltzmann equation in our tests.", "The mean free path isn't scaled to the converged plasma energy, and its convergence with the mesh for the Fermi surface wasn't checked. With an eighth of the points on the mesh for the Fermi surface, the resistivity comes out 9% lower, and changes by up to 9% along single directions, and the wire's differs by 7%. That is usually mostly the coarser mesh's own error, and no error bar. The full mesh's density of states is within 3% of the converged one. The phonons' own mesh wasn't refined. At q = (0, 0, 0.5) and q = (0.5, 0, 0.5) in the reciprocal axes of the cell that is given, where a distortion would double the primitive cell, the phonons are merely interpolated, so an instability there could be missed."]}, "run_times": {"this_property": ["r²SCAN single point (20 atoms, 32 k-points): 9 s on 4 vCPUs (Intel Xeon).", "r²SCAN single point (20 atoms, 294 k-points): 16 s on 16 vCPUs (Intel Xeon).", "r²SCAN relaxation (20 atoms, 147 k-points, 2 steps): 9 s on 16 vCPUs (Intel Xeon).", "r²SCAN DFPT electron–phonon coupling with its ground state, Boltzmann resistivity and Eliashberg equations (20 atoms, 108 k-points, 4-point q-mesh, 2,048-point fine k- and q-mesh): 40 min on 60 vCPUs (Intel Xeon).", "Together these used 41 vCPU-hours."]}}